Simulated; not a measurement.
{"material": "NbC on H-terminated diamond(001)", "family": "contacts to diamond", "design": {"semiconductor": "diamond", "face": "(001)", "contact": "NbC", "termination": "H"}, "name": "NbC on H-terminated diamond(001)", "semiconductor": "diamond", "semiconductor_face": "(001)", "contact": "NbC", "contact_structure": "rock salt", "contact_space_group": "Fm-3m", "spin": "none, so any magnetic order is left out", "terminating_element": "H", "segregated_element": null, "method": "Periodic cells of alternating semiconductor and contact, each with two interfaces and its own orientation of the contact, which takes the strain. The learned potential PET-MAD chose each cell's endings and arrangement. Our DFT code then relaxed all but the semiconductor's middle in r²SCAN (PAW, 480 eV). A barrier joins r²SCAN's Fermi level to the bulk's HSE06 band edges through the electrostatic potential in that middle, with spin–orbit coupling in the valence edge. It and the interface energy are means of the cell's two interfaces. The interface energy is against the bulk semiconductor and the strained contact, whose strain energy is the learned potential's, at the chemical potentials given, which are in the middle of any range that is left free, and against the pure element for any added atoms. That with no reservoir has each cell at the potentials that favour it least, of those that the two crystals allow. A relaxation has settled once its forces are under 0.12 eV/Å and the next step promises under 0.03 eV, or once they are under 0.35 eV/Å and two steps have gained under 0.03 eV.", "check_against_measurements": {"summary": "This method failed its comparison with measurements on such contacts. Against published hole barriers of 38 contacts on bare or terminated diamond, it was 0.62 eV off (root mean square), and 0.31 eV too high on average. The difference between two contacts or terminations was 0.66 eV off, which ties with the 0.67 eV of predicting none. Compounds and interface energies are unchecked. That comparison came before terminated faces were made to keep their order, and a rerun of most of those cases was no better. The calculated gap is 5.30 eV, against a measured 5.47 (as quoted by Baumann and Nemanich, Journal of Applied Physics 83, 2072, 1998). So these values are this method's, and aren't known to be a real contact's.", "properties": {}}, "notes": ["with one cell, the barrier is that of the arrangement found, and another search could give a different one", "every interface is clean and at 0 K; the search lets the outer 3 to 4 Å of each crystal mix, which for a reactive metal can take up most or all of the contact, as that may be only 11 Å thick", "the search is short and can miss the lowest arrangement, and the barriers have no image lowering or band bending", "the k-mesh is shifted to leave out the zone's centre, so states at a band's very edge aren't sampled; a negative barrier means that the Fermi level lies in the band, and its size is rough", "VASP supplied the band edges' small steps from the k-mesh to the true extrema, and the spin–orbit shift", "each face has one terminating atom for each of its outer atoms, and the search favoured arrangements that keep that layer on it under the contact"], "electron_barrier_eV": 4.64, "hole_barrier_eV": 0.65, "hse06_band_gap_eV": 5.3, "interface_energy_J_per_m2": 1.58, "interface_energy_with_no_reservoir_J_per_m2": 1.58, "values_are": "means over the cells", "cells_without_a_result": 0, "barrier_standard_error_eV": 0.14, "barrier_standard_error_is": "from the 0.14 eV by which such a contact's cells usually scatter", "chemical_potentials_against_the_elements_eV": {"C": 0.0, "Nb": -1.39}, "cells": [{"contact_face": "(100)", "contact_strains_percent": [0.5, 0.5], "area_angstrom2": 50.7, "formula": "C214H16Nb30", "electron_barrier_eV": 4.64, "hole_barrier_eV": 0.65, "interface_energy_J_per_m2": 1.58, "k_mesh": [4, 4, 1], "largest_force_eV_per_angstrom": 0.194, "relaxation_settled": true, "thickest_mixed_layer_angstrom": 0.0, "contact_atoms": 60, "contact_atoms_over_3.6_angstrom_from_the_semiconductors": 60, "structure_from_the_learned_potential": {"lattice_angstrom": [[5.035, 5.035, 0.0], [-5.035, 5.035, 0.0], [2.008, -3.346, 38.841]], "species": ["C", "C", "C", "C", "C", "Nb", "Nb", "Nb", "Nb", "Nb", "Nb", "Nb", "Nb", "Nb", "Nb", "C", "C", "C", "C", "C", "H", "H", "H", "H", "H", "H", "H", "H", "C", "C", "C", "C", "C", "C", "C", "C", "C", "C", "C", "C", "C", "C", "C", "C", "C", "C", "C", "C", "C", "C", "C", "C", "C", "C", "C", "C", "C", "C", "C", "C", "C", "C", "C", "C", "C", "C", "C", "C", "C", "C", "C", "C", "C", "C", "C", "C", "C", "C", "C", "C", "C", "C", "C", "C", "C", "C", "C", "C", "C", "C", "C", "C", "C", "C", "C", "C", "C", "C", "C", "C", "C", "C", "C", "C", "C", "C", "C", "C", "C", "C", "C", "C", "C", "C", "C", "C", "C", "C", "C", "C", "C", "C", "C", "C", "C", "C", "C", "C", "C", "C", "C", "C", "C", "C", "C", "C", "C", "C", "C", "C", "C", "C", "C", "C", "C", "C", "C", "C", "C", "C", "C", "C", "C", "C", "C", "C", "C", "C", "C", "C", "C", "C", "C", "C", "C", "C", "C", "C", "C", "C", "C", "C", "C", "C", "C", "C", "C", "C", "C", "C", "C", "C", "C", "C", "C", "C", "C", "C", "C", "C", "C", "C", "C", "C", "C", "C", "C", "C", "C", "C", "C", "C", "C", "C", "C", "C", "C", "C", "C", "C", "C", "C", "H", "H", "H", "H", "H", "H", "H", "H", "C", "C", "C", "C", "C", "Nb", "Nb", "Nb", "Nb", "Nb", "Nb", "Nb", "Nb", "Nb", "Nb", "C", "C", "C", "C", "C", "Nb", "Nb", "Nb", "Nb", "Nb", "C", "C", "C", "C", "C", "Nb", "Nb", "Nb", "Nb", "Nb", "C", "C", "C", "C", "C"], "cartesian_positions_angstrom": [[0.695, 4.94, -15.995], [1.703, 7.961, -15.997], [-2.326, 5.948, -15.996], [-0.312, 1.919, -15.996], [-1.319, 8.968, -15.995], [-0.313, 6.956, -16.077], [2.708, 5.949, -16.077], [-1.32, 3.935, -16.078], [-4.341, 4.941, -16.078], [1.701, 2.929, -16.076], [0.692, 4.94, -13.946], [1.702, 7.962, -13.948], [-2.329, 5.949, -13.949], [-0.313, 1.918, -13.949], [-1.321, 8.969, -13.948], [2.709, 5.946, -13.722], [-0.314, 6.954, -13.723], [-1.321, 3.934, -13.727], [-4.341, 4.939, -13.728], [1.7, 2.924, -13.72], [-0.005, 1.242, -10.725], [0.005, 8.829, -10.723], [-2.511, 3.788, -10.727], [-2.521, 6.274, -10.724], [-0.001, 3.788, -10.725], [2.524, 6.269, -10.726], [2.528, 3.788, -10.718], [-0.001, 6.271, -10.724], [0.001, 0.807, -9.72], [-2.515, 4.224, -9.723], [0.002, 9.263, -9.718], [2.518, 5.843, -9.72], [-2.516, 5.839, -9.717], [0.002, 4.228, -9.721], [0.001, 5.844, -9.718], [2.52, 4.228, -9.718], [3.778, 3.87, -8.909], [-3.773, 3.867, -8.904], [-1.258, 3.868, -8.91], [3.775, 6.202, -8.908], [-3.777, 6.205, -8.91], [1.258, 3.87, -8.907], [1.261, 6.202, -8.906], [-1.258, 6.199, -8.904], [1.257, 2.519, -8.093], [-1.262, 2.518, -8.088], [1.264, 7.549, -8.082], [-1.254, 7.554, -8.091], [3.776, 5.034, -7.921], [-1.26, 5.032, -7.918], [-3.778, 5.039, -7.916], [1.261, 5.036, -7.916], [0.002, 7.555, -7.163], [2.518, 2.519, -7.168], [-2.518, 2.515, -7.156], [0.001, 2.519, -7.165], [-2.518, 5.031, -7.061], [0.0, 5.031, -7.064], [2.521, 5.04, -7.063], [-0.003, 10.07, -7.063], [-2.514, 6.308, -6.226], [2.522, 6.308, -6.222], [0.002, 6.306, -6.228], [-0.001, 3.761, -6.223], [-0.001, 1.273, -6.226], [2.518, 3.766, -6.223], [-2.516, 3.76, -6.224], [0.005, 8.799, -6.225], [-1.255, 6.304, -5.333], [1.26, 1.265, -5.334], [1.262, 8.799, -5.336], [-1.26, 3.764, -5.334], [1.257, 3.766, -5.335], [-1.253, 8.802, -5.335], [1.261, 6.307, -5.336], [-1.258, 1.276, -5.33], [1.258, 5.036, -4.452], [-3.778, 5.03, -4.449], [3.778, 5.038, -4.451], [-1.257, 5.034, -4.45], [-1.26, 7.553, -4.446], [1.256, 2.517, -4.446], [1.262, 7.554, -4.444], [-1.258, 2.522, -4.44], [0.0, 0.0, -3.561], [0.0, 2.518, -3.561], [-2.518, 2.518, -3.561], [-2.518, 5.036, -3.561], [2.518, 2.518, -3.561], [2.518, 5.036, -3.561], [0.0, 5.036, -3.561], [0.0, 7.553, -3.561], [0.0, 1.259, -2.67], [0.0, 3.777, -2.67], [-2.518, 3.777, -2.67], [-2.518, 6.294, -2.67], [2.518, 3.777, -2.67], [2.518, 6.294, -2.67], [0.0, 6.294, -2.67], [0.0, 8.812, -2.67], [-3.777, 3.777, -1.78], [1.259, 1.259, -1.78], [-1.259, 1.259, -1.78], [-1.259, 3.777, -1.78], [-1.259, 6.294, -1.78], [3.777, 3.777, -1.78], [1.259, 3.777, -1.78], [1.259, 6.294, -1.78], [-3.777, 5.036, -0.89], [1.259, 2.518, -0.89], [-1.259, 2.518, -0.89], [-1.259, 5.036, -0.89], [-1.259, 7.553, -0.89], [3.777, 5.036, -0.89], [1.259, 5.036, -0.89], [1.259, 7.553, -0.89], [-2.518, 2.518, 0.0], [-2.518, 5.036, 0.0], [0.0, 0.0, 0.0], [0.0, 2.518, 0.0], [0.0, 5.036, 0.0], [0.0, 7.553, 0.0], [2.518, 2.518, 0.0], [2.518, 5.036, 0.0], [-2.518, 3.777, 0.89], [-2.518, 6.294, 0.89], [0.0, 1.259, 0.89], [0.0, 3.777, 0.89], [0.0, 6.294, 0.89], [0.0, 8.812, 0.89], [2.518, 3.777, 0.89], [2.518, 6.294, 0.89], [-1.259, 1.259, 1.78], [-1.259, 3.777, 1.78], [-3.777, 3.777, 1.78], [1.259, 1.259, 1.78], [1.259, 3.777, 1.78], [1.259, 6.294, 1.78], [-1.259, 6.294, 1.78], [3.777, 3.777, 1.78], [-1.259, 2.518, 2.67], [-1.259, 5.036, 2.67], [-3.777, 5.036, 2.67], [1.259, 2.518, 2.67], [1.259, 5.036, 2.67], [1.259, 7.553, 2.67], [-1.259, 7.553, 2.67], [3.777, 5.036, 2.67], [0.0, 0.0, 3.561], [0.0, 2.518, 3.561], [-2.518, 2.518, 3.561], [-2.518, 5.036, 3.561], [2.518, 2.518, 3.561], [2.518, 5.036, 3.561], [0.0, 5.036, 3.561], [0.0, 7.553, 3.561], [2.517, 3.78, 4.442], [-2.524, 3.773, 4.445], [-2.524, 6.293, 4.445], [2.516, 6.293, 4.446], [-0.003, 3.777, 4.453], [-0.003, 6.292, 4.454], [-0.001, 8.815, 4.457], [-0.003, 1.257, 4.454], [1.27, 6.291, 5.335], [1.271, 3.778, 5.335], [-3.765, 3.777, 5.34], [3.76, 6.296, 5.339], [-3.767, 6.29, 5.34], [-1.275, 3.777, 5.336], [-1.277, 6.292, 5.338], [3.76, 3.777, 5.338], [3.754, 5.037, 6.23], [-1.276, 5.035, 6.229], [1.264, 7.552, 6.227], [-3.764, 5.035, 6.234], [-1.28, 2.519, 6.229], [1.268, 5.034, 6.233], [1.262, 2.519, 6.226], [-1.286, 7.552, 6.228], [-5.039, 5.036, 7.069], [-0.012, 7.551, 7.069], [-0.005, 5.036, 7.071], [-0.007, 2.52, 7.068], [2.514, 5.033, 7.174], [2.504, 2.521, 7.172], [-2.52, 5.041, 7.176], [-2.527, 2.52, 7.17], [-0.006, 8.812, 7.92], [-0.008, 3.776, 7.917], [-0.01, 6.294, 7.923], [-0.009, 1.26, 7.919], [2.51, 3.777, 8.096], [-2.527, 3.777, 8.096], [-2.529, 6.299, 8.1], [2.505, 6.296, 8.093], [-1.174, 8.817, 8.907], [-1.174, 6.294, 8.912], [1.154, 8.816, 8.91], [1.154, 6.295, 8.908], [1.153, 3.775, 8.91], [-1.177, 1.262, 8.906], [-1.172, 3.779, 8.909], [1.154, 1.263, 8.911], [-0.82, 7.558, 9.72], [0.798, 2.518, 9.723], [-0.816, 5.035, 9.729], [4.219, 5.04, 9.716], [-0.818, 2.52, 9.725], [-4.242, 5.041, 9.717], [0.801, 5.035, 9.728], [0.798, 7.552, 9.719], [-1.255, 7.556, 10.726], [3.785, 5.036, 10.715], [1.227, 2.52, 10.73], [-1.246, 5.034, 10.74], [-1.255, 2.524, 10.727], [-3.807, 5.047, 10.723], [1.228, 7.552, 10.724], [1.224, 5.035, 10.735], [-2.336, 6.631, 13.751], [0.685, 5.624, 13.757], [-3.341, 3.61, 13.757], [3.707, 4.616, 13.754], [-0.322, 2.604, 13.759], [-1.329, 4.62, 13.984], [-0.323, 7.641, 13.98], [-4.349, 5.625, 13.981], [2.7, 6.634, 13.981], [1.69, 3.612, 13.981], [-2.337, 6.633, 16.111], [-3.344, 3.61, 16.113], [0.685, 5.626, 16.112], [-0.323, 2.604, 16.113], [3.706, 4.618, 16.113], [-1.329, 4.618, 16.036], [-0.322, 7.638, 16.034], [-4.35, 5.624, 16.035], [1.692, 3.61, 16.035], [2.7, 6.631, 16.035], [1.691, 3.613, 18.263], [-4.351, 5.627, 18.262], [-0.322, 7.641, 18.261], [-1.33, 4.62, 18.262], [2.698, 6.634, 18.264], [-3.343, 3.61, 18.348], [0.685, 5.624, 18.349], [-0.322, 2.603, 18.349], [3.706, 4.617, 18.348], [-2.336, 6.631, 18.347], [-0.32, 2.606, 20.619], [3.709, 4.62, 20.616], [-2.334, 6.633, 20.617], [-3.341, 3.612, 20.618], [0.686, 5.627, 20.619], [-0.32, 7.636, 20.529], [-1.328, 4.615, 20.531], [2.701, 6.629, 20.53], [1.694, 3.608, 20.53], [-4.349, 5.622, 20.529]]}, "structure_relaxed_in_r2scan": {"lattice_angstrom": [[5.035, 5.035, 0.0], [-5.035, 5.035, 0.0], [2.014, -3.344, 38.521]], "species": ["C", "C", "C", "C", "C", "Nb", "Nb", "Nb", "Nb", "Nb", "Nb", "Nb", "Nb", "Nb", "Nb", "C", "C", "C", "C", "C", "H", "H", "H", "H", "H", "H", "H", "H", "C", "C", "C", "C", "C", "C", "C", "C", "C", "C", "C", "C", "C", "C", "C", "C", "C", "C", "C", "C", "C", "C", "C", "C", "C", "C", "C", "C", "C", "C", "C", "C", "C", "C", "C", "C", "C", "C", "C", "C", "C", "C", "C", "C", "C", "C", "C", "C", "C", "C", "C", "C", "C", "C", "C", "C", "C", "C", "C", "C", "C", "C", "C", "C", "C", "C", "C", "C", "C", "C", "C", "C", "C", "C", "C", "C", "C", "C", "C", "C", "C", "C", "C", "C", "C", "C", "C", "C", "C", "C", "C", "C", "C", "C", "C", "C", "C", "C", "C", "C", "C", "C", "C", "C", "C", "C", "C", "C", "C", "C", "C", "C", "C", "C", "C", "C", "C", "C", "C", "C", "C", "C", "C", "C", "C", "C", "C", "C", "C", "C", "C", "C", "C", "C", "C", "C", "C", "C", "C", "C", "C", "C", "C", "C", "C", "C", "C", "C", "C", "C", "C", "C", "C", "C", "C", "C", "C", "C", "C", "C", "C", "C", "C", "C", "C", "C", "C", "C", "C", "C", "C", "C", "C", "C", "C", "C", "C", "C", "C", "C", "C", "C", "C", "C", "H", "H", "H", "H", "H", "H", "H", "H", "C", "C", "C", "C", "C", "Nb", "Nb", "Nb", "Nb", "Nb", "Nb", "Nb", "Nb", "Nb", "Nb", "C", "C", "C", "C", "C", "Nb", "Nb", "Nb", "Nb", "Nb", "C", "C", "C", "C", "C", "Nb", "Nb", "Nb", "Nb", "Nb", "C", "C", "C", "C", "C"], "cartesian_positions_angstrom": [[0.685, 4.937, -15.843], [1.692, 7.959, -15.844], [-2.336, 5.944, -15.843], [-0.322, 1.916, -15.844], [-1.329, 8.966, -15.843], [-0.322, 6.951, -15.915], [2.699, 5.944, -15.915], [-1.328, 3.93, -15.915], [-4.35, 4.938, -15.915], [1.693, 2.923, -15.914], [0.685, 4.937, -13.778], [1.693, 7.959, -13.78], [-2.336, 5.945, -13.776], [-0.322, 1.915, -13.778], [-1.329, 8.966, -13.778], [2.7, 5.944, -13.619], [-0.322, 6.953, -13.616], [-1.33, 3.93, -13.618], [-4.35, 4.937, -13.62], [1.691, 2.922, -13.616], [0.001, 1.235, -10.736], [-0.0, 8.836, -10.732], [-2.511, 3.803, -10.732], [-2.518, 6.283, -10.732], [-0.003, 3.795, -10.733], [2.522, 6.267, -10.736], [2.512, 3.796, -10.733], [-0.001, 6.275, -10.732], [-0.001, 0.81, -9.725], [-2.517, 4.223, -9.721], [0.0, 9.261, -9.722], [2.518, 5.847, -9.726], [-2.517, 5.844, -9.725], [-0.0, 4.223, -9.725], [0.002, 5.845, -9.725], [2.519, 4.226, -9.725], [3.776, 3.867, -8.914], [-3.776, 3.865, -8.914], [-1.258, 3.865, -8.913], [3.776, 6.204, -8.916], [-3.777, 6.204, -8.917], [1.259, 3.868, -8.915], [1.26, 6.204, -8.915], [-1.257, 6.204, -8.916], [1.259, 2.518, -8.11], [-1.257, 2.516, -8.111], [1.259, 7.552, -8.11], [-1.26, 7.553, -8.11], [3.776, 5.037, -7.924], [-1.258, 5.035, -7.924], [-3.777, 5.035, -7.925], [1.26, 5.037, -7.924], [-0.0, 7.551, -7.184], [2.518, 2.516, -7.183], [-2.516, 2.52, -7.185], [-0.0, 2.516, -7.184], [-2.518, 5.036, -7.075], [0.001, 5.036, -7.073], [2.517, 5.034, -7.072], [-0.0, 10.071, -7.074], [-2.518, 6.308, -6.234], [2.518, 6.31, -6.235], [-0.001, 6.309, -6.233], [0.0, 3.761, -6.236], [0.002, 1.274, -6.234], [2.518, 3.76, -6.235], [-2.517, 3.762, -6.233], [0.0, 8.796, -6.235], [-1.259, 6.309, -5.344], [1.259, 1.274, -5.343], [1.259, 8.796, -5.341], [-1.257, 3.761, -5.342], [1.26, 3.763, -5.345], [-1.26, 8.799, -5.344], [1.258, 6.309, -5.344], [-1.257, 1.274, -5.344], [1.259, 5.036, -4.458], [-3.777, 5.036, -4.457], [3.777, 5.036, -4.457], [-1.259, 5.036, -4.457], [-1.258, 7.554, -4.449], [1.258, 2.519, -4.449], [1.259, 7.551, -4.446], [-1.259, 2.517, -4.446], [0.0, 0.0, -3.561], [0.0, 2.518, -3.561], [-2.518, 2.518, -3.561], [-2.518, 5.036, -3.561], [2.518, 2.518, -3.561], [2.518, 5.036, -3.561], [0.0, 5.036, -3.561], [0.0, 7.553, -3.561], [0.0, 1.259, -2.67], [0.0, 3.777, -2.67], [-2.518, 3.777, -2.67], [-2.518, 6.294, -2.67], [2.518, 3.777, -2.67], [2.518, 6.294, -2.67], [0.0, 6.294, -2.67], [0.0, 8.812, -2.67], [-3.777, 3.777, -1.78], [1.259, 1.259, -1.78], [-1.259, 1.259, -1.78], [-1.259, 3.777, -1.78], [-1.259, 6.294, -1.78], [3.777, 3.777, -1.78], [1.259, 3.777, -1.78], [1.259, 6.294, -1.78], [-3.777, 5.036, -0.89], [1.259, 2.518, -0.89], [-1.259, 2.518, -0.89], [-1.259, 5.036, -0.89], [-1.259, 7.553, -0.89], [3.777, 5.036, -0.89], [1.259, 5.036, -0.89], [1.259, 7.553, -0.89], [-2.518, 2.518, 0.0], [-2.518, 5.036, 0.0], [0.0, 0.0, 0.0], [0.0, 2.518, 0.0], [0.0, 5.036, 0.0], [0.0, 7.553, 0.0], [2.518, 2.518, 0.0], [2.518, 5.036, 0.0], [-2.518, 3.777, 0.89], [-2.518, 6.294, 0.89], [0.0, 1.259, 0.89], [0.0, 3.777, 0.89], [0.0, 6.294, 0.89], [0.0, 8.812, 0.89], [2.518, 3.777, 0.89], [2.518, 6.294, 0.89], [-1.259, 1.259, 1.78], [-1.259, 3.777, 1.78], [-3.777, 3.777, 1.78], [1.259, 1.259, 1.78], [1.259, 3.777, 1.78], [1.259, 6.294, 1.78], [-1.259, 6.294, 1.78], [3.777, 3.777, 1.78], [-1.259, 2.518, 2.67], [-1.259, 5.036, 2.67], [-3.777, 5.036, 2.67], [1.259, 2.518, 2.67], [1.259, 5.036, 2.67], [1.259, 7.553, 2.67], [-1.259, 7.553, 2.67], [3.777, 5.036, 2.67], [0.0, 0.0, 3.561], [0.0, 2.518, 3.561], [-2.518, 2.518, 3.561], [-2.518, 5.036, 3.561], [2.518, 2.518, 3.561], [2.518, 5.036, 3.561], [0.0, 5.036, 3.561], [0.0, 7.553, 3.561], [2.515, 3.777, 4.445], [-2.517, 3.777, 4.445], [-2.517, 6.294, 4.445], [2.515, 6.294, 4.445], [-0.0, 3.777, 4.456], [0.0, 6.294, 4.457], [-0.001, 8.812, 4.456], [-0.001, 1.259, 4.455], [1.274, 6.294, 5.342], [1.272, 3.776, 5.343], [-3.762, 3.776, 5.34], [3.76, 6.293, 5.34], [-3.762, 6.296, 5.34], [-1.274, 3.778, 5.341], [-1.274, 6.294, 5.341], [3.76, 3.776, 5.339], [3.76, 5.034, 6.231], [-1.277, 5.036, 6.232], [1.271, 7.554, 6.232], [-3.767, 5.036, 6.23], [-1.275, 2.517, 6.23], [1.27, 5.035, 6.232], [1.271, 2.518, 6.233], [-1.276, 7.554, 6.23], [-5.039, 5.036, 7.071], [-0.003, 7.553, 7.069], [-0.003, 5.035, 7.069], [-0.003, 2.518, 7.07], [2.514, 5.036, 7.178], [2.517, 2.518, 7.178], [-2.522, 5.036, 7.178], [-2.519, 2.517, 7.179], [-0.003, 8.811, 7.92], [-0.002, 3.777, 7.921], [-0.003, 6.294, 7.92], [-0.002, 1.26, 7.92], [2.516, 3.776, 8.105], [-2.52, 3.777, 8.105], [-2.52, 6.294, 8.105], [2.515, 6.294, 8.107], [-1.171, 8.811, 8.914], [-1.171, 6.293, 8.913], [1.166, 8.811, 8.912], [1.165, 6.29, 8.913], [1.166, 3.778, 8.913], [-1.17, 1.262, 8.912], [-1.171, 3.776, 8.912], [1.166, 1.262, 8.912], [-0.812, 7.551, 9.723], [0.809, 2.52, 9.724], [-0.811, 5.034, 9.721], [4.219, 5.037, 9.723], [-0.812, 2.519, 9.722], [-4.23, 5.037, 9.72], [0.808, 5.034, 9.727], [0.81, 7.551, 9.721], [-1.246, 7.552, 10.729], [3.796, 5.035, 10.732], [1.235, 2.516, 10.734], [-1.241, 5.036, 10.731], [-1.231, 2.521, 10.734], [-3.799, 5.031, 10.728], [1.237, 7.554, 10.729], [1.232, 5.039, 10.736], [-2.337, 6.628, 13.68], [0.685, 5.622, 13.684], [-3.342, 3.607, 13.681], [3.706, 4.614, 13.682], [-0.322, 2.6, 13.684], [-1.328, 4.615, 13.842], [-0.322, 7.636, 13.842], [-4.35, 5.621, 13.842], [2.7, 6.629, 13.845], [1.691, 3.607, 13.844], [-2.336, 6.628, 15.979], [-3.344, 3.608, 15.98], [0.685, 5.622, 15.981], [-0.322, 2.6, 15.981], [3.707, 4.614, 15.98], [-1.329, 4.614, 15.908], [-0.322, 7.636, 15.908], [-4.35, 5.622, 15.908], [1.692, 3.607, 15.909], [2.699, 6.629, 15.909], [1.692, 3.607, 18.154], [-4.35, 5.622, 18.153], [-0.322, 7.636, 18.153], [-1.329, 4.615, 18.154], [2.7, 6.629, 18.153], [-3.343, 3.607, 18.203], [0.685, 5.621, 18.204], [-0.322, 2.6, 18.204], [3.706, 4.614, 18.203], [-2.336, 6.629, 18.203], [-0.322, 2.6, 20.433], [3.706, 4.615, 20.433], [-2.336, 6.629, 20.434], [-3.343, 3.608, 20.433], [0.685, 5.622, 20.433], [-0.322, 7.636, 20.383], [-1.329, 4.614, 20.384], [2.699, 6.629, 20.383], [1.692, 3.608, 20.384], [-4.35, 5.622, 20.383]]}}], "run_times": ["structure search with the learned potential PET-MAD (260 atoms): 1,736 s on 16 vCPUs (AMD EPYC).", "r²SCAN relaxation in our DFT code (260 atoms): 858 s on 16 vCPUs (Intel Xeon).", "r²SCAN single point in our DFT code (260 atoms): 966 s on 16 vCPUs (Intel Xeon)."]}